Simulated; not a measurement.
{"reaction": "AlMe2(iPr-amd) → AlMe2 + iPr-amd", "what": "Loss of iPr-amd from (N,N'-diisopropylacetamidinato)dimethylaluminium as a radical, in the gas", "ligands": {"Me": "methyl", "iPr-amd": "N,N'-diisopropylacetamidinato"}, "about": "Each species is calculated as one uncharged molecule in vacuum, in its lowest form found, whatever its form in a real solid, liquid or vapour. Molecules are chosen to fill series, and some have never been made.", "series": ["Loss of iPr-amd from MMe2(iPr-amd) as a radical, in the gas", "Loss of X from AlMe2X as a radical, in the gas", "Loss of iPr-amd from Al(iPr-amd)Z2 as a radical, in the gas"], "method": {"program": "The DFT code, in Gaussian basis sets, with all electrons and scalar relativity (X2C).", "structures": "Shapes, conformers and spins were searched with the learned potential OrbMol-v2. The lowest few of each spin were then relaxed in PBE0-D3(BJ), which also gave the harmonic vibrations. That used x2c-TZVPPall on C and H, and the energies' basis on other atoms.", "energies": "Single points on those structures, each with a search for lower electronic states, in x2c-TZVPPall (quadruple zeta from K on) with added diffuse functions, and with no counterpoise correction. Open shells are unrestricted, and so is a singlet where that lowers it. Each species has the spin that is lowest in ωB97M-V, which is the main method. ωB97M(2) is a double hybrid.", "CCSD(T)": "On restricted Hartree–Fock orbitals, in x2c-TZVPPall, plus MP2's change on going to x2c-QZVPPall with added diffuse functions. Hf to Hg instead have cc-pwCVTZ-PP and cc-pwCVQZ-PP, with core potentials. The valence is correlated, with any shells just under it, and the rest is frozen. It isn't extrapolated to a complete basis.", "thermal_terms": "An ideal gas at 1 bar, of rigid rotors with PBE0-D3(BJ)'s unscaled harmonic vibrations. The entropy of modes under about 100 cm⁻¹ is damped by Grimme's formula. Only one conformer counts, so entropies and free energies of floppy molecules are rough. All the methods share these terms, and the spin–orbit shift.", "charges_and_bond_orders": "Intrinsic charges and spin populations come from the DFT code's own form of intrinsic atomic orbitals, and bond orders are Wiberg–Mayer indices in similar orbitals.", "spin_orbit_coupling": "Only degenerate radicals' first-order lowering is counted, from their PBE0 orbitals, or for a free atom from the DFT code's built-in PBE atom."}, "check_against_measurements": "This reaction counts as unchecked, as the check had too few cases like it. On 36 measured main-group bond enthalpies (nearly all to H, halogens or alkyls, and none of them to Ga or In), ωB97M-V is off by a mean of 10 kJ/mol (3.1%), and passes the marks that were set beforehand.", "check_of_the_search": "Of 139 random reactions that were searched again, with 2.5 times the effort and other random starts, 0 of 263 species and 2 of 32 saddles came out over 4 kJ/mol lower. The largest fall in a barrier was 41 kJ/mol (13%). The reaction enthalpies moved by a mean of 0.1 kJ/mol (0.04%). That leaves out 1 whose repeat hadn't ended.", "products_less_reactants": {"enthalpy_at_298_K_kJ_per_mol": {"ωB97M-V": 516.9, "PBE0-D3(BJ)": 491.5, "r²SCAN-D4": 483.8, "ωB97M(2)": 514.2, "CCSD(T)": 511.0}, "agreement": "The 5 values agree on its sign. They span 33 kJ/mol, or 6% of ωB97M-V's.", "its_parts_kJ_per_mol": {"ωB97M-V electronic energy": 530.0, "spin–orbit shift": 0.0, "PBE0-D3(BJ) zero-point energy": -14.6, "heating to 298 K": 1.6}, "PBE0-D3(BJ)_entropy_at_298_K_J_per_mol_K": 205, "ωB97M-V_Gibbs_energy_at_1_bar_kJ_per_mol": {"298 K": 456, "500 K": 413, "700 K": 370}, "D3(BJ)_dispersion's_part_of_PBE0's_value_kJ_per_mol": 20.2}, "the_broken_bond_in_PBE0-D3(BJ)": {"ligand": "iPr-amd", "binds": "by 2 of its 2 possible donor atoms", "distances_Å": {"Al–N": [1.94, 1.942]}, "sum_of_those_bonds'_orders": 1.0, "ligand's_intrinsic_charge_e": -0.29, "ligand's_Bader_charge_e": -0.82, "electronic_energy_to_part_the_unrelaxed_fragments_kJ_per_mol": 539, "their_relaxation_afterwards_kJ_per_mol": {"the rest": -1, "the ligand": -34}}, "ceilings_on_the_rate": {"method": "A rough ceiling, as no path was searched: the equilibrium constant, times the rate at which the two products would rejoin if every collision of hard spheres 5 Å across did so, and at most kT/h. A barrier to rejoining, a change of spin or the need to line up makes the real rate lower, perhaps by powers of ten. It's the forward rate alone, in the high-pressure limit, so a small molecule at a reactor's pressure can be far slower, and a surface far faster. The rates aren't checked against measurements, and an error of 10 kJ/mol changes one 8-fold at 300 °C. The methods share their entropies, whose error can be tenfold too, and isn't in the spread.", "200 °C": {"log10_of_the_rate_per_s": {"ωB97M-V": -36.4, "PBE0-D3(BJ)": -33.6, "r²SCAN-D4": -32.8, "ωB97M(2)": -36.1, "CCSD(T)": -35.8}, "spread_across_methods_in_powers_of_ten": 3.7, "in_ωB97M-V": {"set_by": "the products' parting", "ΔH_kJ_per_mol": 516, "log10_of_the_prefactor_of_exp(−ΔH/RT)_per_s": 20.5}}, "300 °C": {"log10_of_the_rate_per_s": {"ωB97M-V": -26.5, "PBE0-D3(BJ)": -24.1, "r²SCAN-D4": -23.4, "ωB97M(2)": -26.2, "CCSD(T)": -25.9}, "spread_across_methods_in_powers_of_ten": 3.0, "in_ωB97M-V": {"set_by": "the products' parting", "ΔH_kJ_per_mol": 515, "log10_of_the_prefactor_of_exp(−ΔH/RT)_per_s": 20.5}}, "400 °C": {"log10_of_the_rate_per_s": {"ωB97M-V": -19.5, "PBE0-D3(BJ)": -17.5, "r²SCAN-D4": -16.9, "ωB97M(2)": -19.3, "CCSD(T)": -19.0}, "spread_across_methods_in_powers_of_ten": 2.6, "in_ωB97M-V": {"set_by": "the products' parting", "ΔH_kJ_per_mol": 514, "log10_of_the_prefactor_of_exp(−ΔH/RT)_per_s": 20.4}}}, "species": [{"species": "AlMe2(iPr-amd)", "name": "(N,N'-diisopropylacetamidinato)dimethylaluminium", "formula": "C10H23AlN2", "spin": "singlet", "starts_relaxed": {"by the learned potential": 32, "by DFT, until clearly higher": 2}, "in_PBE0-D3(BJ)": {"bonds_to_the_centre": [{"ligand": "Me", "count": 2, "distances_Å": {"Al–C": 1.964}, "bond_order": 0.8, "relaxed_force_constant_N_per_m": 221, "ligand's_intrinsic_charge_e": -0.42}, {"ligand": "iPr-amd", "count": 1, "binds": "by 2 of its 2 possible donor atoms", "distances_Å": {"Al–N": [1.94, 1.942]}, "sum_of_those_bonds'_orders": 1.0, "ligand's_intrinsic_charge_e": -0.29}], "angles_degrees": {"C–Al–C": [120], "C–Al–N": [114, 115], "N–Al–N": [68]}, "centre's_charge_e": {"intrinsic": 1.12, "Bader": 2.39}, "dipole_moment_D": 3.86, "highest_filled_level_eV": -6.17, "orbital_gap_eV": 5.78, "zero_point_energy_kJ_per_mol": 829.9, "entropy_at_298_K_J_per_mol_K": 573, "strongest_harmonic_infrared_bands_[cm⁻¹,km/mol]": [[700, 116], [725, 130], [1209, 129], [1580, 640], [3124, 166]], "atoms_Å": "Al 0.000 0.000 0.000; C -0.784 -1.788 0.208; H -0.773 -2.348 -0.732; H -1.831 -1.739 0.527; H -0.247 -2.386 0.950; C -0.795 1.287 -1.252; H -1.833 1.519 -0.993; H -0.245 2.233 -1.270; H -0.810 0.902 -2.277; C 0.274 3.028 2.594; C 0.225 1.522 2.822; C -1.178 1.071 3.191; N 0.644 0.798 1.649; C 1.897 0.612 1.256; C 3.111 1.005 2.032; N 1.938 0.032 0.065; C 3.138 -0.420 -0.592; C 3.458 -1.862 -0.216; C 2.962 -0.275 -2.094; H -0.056 3.571 3.483; H -0.378 3.300 1.761; H 1.286 3.358 2.349; H 0.886 1.277 3.664; H -1.207 -0.005 3.363; H -1.527 1.579 4.091; H -1.874 1.305 2.380; H 2.854 1.350 3.031; H 3.799 0.164 2.115; H 3.637 1.809 1.514; H 3.981 0.212 -0.288; H 2.634 -2.516 -0.511; H 3.596 -1.969 0.862; H 4.367 -2.206 -0.714; H 2.748 0.760 -2.362; H 3.859 -0.597 -2.626; H 2.127 -0.891 -2.437"}}, {"species": "AlMe2", "name": "dimethylaluminium", "formula": "C2H6Al", "spin": "doublet", "⟨S²⟩_in_ωB97M-V": 0.751, "starts_relaxed": {"by the learned potential": 16, "by DFT, until clearly higher": 1}, "in_PBE0-D3(BJ)": {"bonds_to_the_centre": [{"ligand": "Me", "count": 2, "distances_Å": {"Al–C": 1.969}, "bond_order": 0.87, "relaxed_force_constant_N_per_m": 207, "ligand's_intrinsic_charge_e": -0.38}], "angles_degrees": {"C–Al–C": [118]}, "centre's_charge_e": {"intrinsic": 0.76, "Bader": 1.49}, "centre's_intrinsic_spin_population": 0.82, "dipole_moment_D": 0.43, "highest_filled_level_eV": -4.98, "orbital_gap_eV": 3.22, "zero_point_energy_kJ_per_mol": 182.5, "entropy_at_298_K_J_per_mol_K": 312, "strongest_harmonic_infrared_bands_[cm⁻¹,km/mol]": [[672, 60], [738, 74], [1185, 15], [3021, 20], [3096, 20]], "atoms_Å": "Al 0.000 0.000 0.000; C 1.318 0.238 1.444; H 0.907 0.658 2.362; H 1.767 -0.732 1.685; H 2.128 0.891 1.100; C 0.656 -0.666 -1.733; H 1.182 -1.616 -1.586; H -0.125 -0.820 -2.479; H 1.383 0.043 -2.143"}}, {"species": "iPr-amd", "name": "the neutral radical of the N,N'-diisopropylacetamidinato ligand", "formula": "C8H17N2", "smiles": "CC([N]C(C)C)=NC(C)C", "spin": "doublet", "⟨S²⟩_in_ωB97M-V": 0.785}], "run_times": ["search over shapes, conformers and spins, with the learned potential OrbMol-v2, 3 runs (9 to 36 atoms): 30 to 416 s each on 4 vCPUs (AMD EPYC).", "PBE0-D3(BJ) relaxations and vibrations, in the DFT code (36 atoms): 381 s on 16 vCPUs (AMD EPYC).", "single points in four functionals, with PBE0's charges and bond orders, in the DFT code (36 atoms): 196 s on 16 vCPUs (AMD EPYC).", "PBE0-D3(BJ) relaxations and vibrations, in the DFT code (9 atoms): 30 s on 4 vCPUs (AMD EPYC).", "single points in four functionals, with PBE0's charges and bond orders, in the DFT code (9 atoms): 47 s on 4 vCPUs (AMD EPYC).", "PBE0-D3(BJ) relaxations and vibrations, in the DFT code (27 atoms): 157 s on 8 vCPUs (AMD EPYC).", "single points in four functionals, with PBE0's charges and bond orders, in the DFT code (27 atoms): 99 s on 8 vCPUs (AMD EPYC).", "CCSD(T) in a triple-zeta basis, and MP2 in a quadruple-zeta one, in the DFT code, 2 runs (27 to 36 atoms): 56 to 72 s each on one H200.", "CCSD(T) in a triple-zeta basis, and MP2 in a quadruple-zeta one, in the DFT code (9 atoms): 18 s on 8 vCPUs (AMD EPYC).", "PBE0-D3(BJ) single points of the two unrelaxed fragments, in the DFT code (27 atoms): 21 s on 8 vCPUs (AMD EPYC)."]}